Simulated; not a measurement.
{"formula": "Sr2SnS3F2", "space_group": "Pnma", "property": "the band gap in LAK, TASK, mTASK or HLE17, semilocal stand-ins for a hybrid", "method": {"name": "a meta-GGA made for gaps, starting from the crystal as relaxed in r²SCAN", "program": "VASP 6.6.1", "settings": {"functional": "HLE17"}, "run_in": "HLE17", "in_general": "Each meta-GGA is self-consistent on the ground state's structure and magnetic order, without spin–orbit coupling. Against measured gaps, our mean signed errors for s–p semiconductors and for insulators over 4.5 eV were: TASK +0.1 and −0.5 eV, mTASK +0.4 and +0.5, LAK −0.2 and −2.4, HLE17 −0.3 and −1.7, and r²SCAN −0.6 and −2.5. All were low for oxides with empty d shells, and TASK averaged −0.7 in oxides and fluorides. VASP gives the levels, and our own scripts find the band edges. Any check in GPAW calls Libxc through a wrapper of our own for LAK and HLE17, and makes some of its PAW files afresh.", "caveats": ["HLE17's authors scaled its exchange and correlation empirically, partly to match semiconductors' measured band gaps, and this crystal may have been among those used."]}, "structure": {"cell": {"a": 5.967, "b": 18.898, "c": 5.975}, "sites": [["Sr", "8d", 0.2469, 0.073, -0.0024], ["Sn", "4c", 0.343, 0.25, 0.5727], ["S", "4c", 0.2511, 0.25, -0.0238], ["S", "8d", 0.2571, 0.6326, -0.0137], ["F", "8d", 0.0008, 0.4997, 0.2525]], "relaxed_in": "r²SCAN", "starting_structure": "a measured one from the Crystallography Open Database"}, "values": {"band_gap_in_HLE17_in_eV": 2.48, "excess_of_the_least_direct_gap_over_the_band_gap_in_HLE17_in_eV": 0}, "notes_on_the_results": {"notes": ["Band gap in HLE17, by VASP, on the structure that r²SCAN gave: 2.48 eV, direct, at Γ.", "Band gap in r²SCAN itself, by our DFT code in the ground state: 2.53 eV, direct, at Γ."]}, "run_times": {"this_calculation": ["VASP, HLE17 ground state and band-edge search (32 atoms, 16 k-points): 26 min on 16 vCPUs (AMD EPYC)."]}}